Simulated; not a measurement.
{"material": "amorphous As₅₀Sb₂₀Te₃₀", "nominal_atomic_percent": {"As": 50.0, "Sb": 20.0, "Te": 30.0}, "how_its_cells_were_made": "A learned potential (a NEP) cooled 6 melts of about 100 atoms (starting temperature 1200 K) at 0.7 K/ps, under 0.3 GPa, and another, PET-MAD, annealed them. VASP, in r²SCAN+rVV10 without spin, then relaxed each glass's atoms and volume at 0 K. The melts were cooled under a load, which was chosen to bring six trial glasses near their measured densities. So fast a quench leaves more disorder than a real glass has, and the composition may really crystallise or unmix.", "cell": "Number 3 of 6. One cell's values scatter about the glass's.", "atoms_in_the_cell": {"As": 50, "Sb": 20, "Te": 30}, "structure": {"method": "A learned potential's quench, last relaxed in r²SCAN+rVV10 by our DFT code.", "cubic_cell_side_angstrom": 14.458, "positions_angstrom": {"As": [[7.67, 14.28, 13.63], [8.45, 11.32, 12.11], [3.79, 3.19, 8.33], [2.57, 7.95, 13.53], [6.71, 2.1, 5.11], [9.45, 5.43, 5.63], [2.49, 9.21, 11.32], [13.25, 13.82, 5.7], [12.55, 6.76, 12.72], [11.21, 10.06, 10.56], [11.04, 2.1, 4.32], [0.74, 2.49, 5.61], [10.02, 2.76, 13.3], [1.85, 10.29, 8.15], [10.44, 6.07, 11.5], [1.02, 10.72, 5.84], [7.46, 0.53, 1.48], [10.09, 0.49, 5.93], [8.17, 9.67, 8.05], [5.13, 0.24, 6.02], [8.73, 13.65, 4.33], [5.9, 1.46, 13.09], [8.27, 1.72, 7.01], [4.09, 11.22, 7.93], [1.17, 13.12, 5.47], [14.21, 1.0, 7.37], [4.88, 9.51, 6.37], [11.86, 5.7, 0.37], [2.75, 11.58, 0.29], [6.94, 2.75, 0.48], [6.67, 12.02, 13.69], [9.31, 8.57, 9.95], [1.84, 14.08, 7.61], [6.28, 6.85, 1.02], [8.84, 12.0, 8.1], [5.68, 4.04, 6.33], [1.47, 12.22, 2.27], [9.53, 3.83, 7.51], [14.02, 6.26, 1.54], [4.36, 10.76, 11.8], [5.68, 10.05, 9.8], [7.56, 9.12, 11.62], [3.15, 2.07, 6.09], [0.48, 10.27, 12.18], [13.05, 3.43, 11.86], [1.32, 4.65, 6.74], [10.73, 3.63, 11.05], [9.79, 8.67, 6.52], [1.11, 9.72, 0.05], [12.27, 3.33, 14.25]], "Sb": [[8.51, 8.19, 0.16], [0.73, 12.39, 9.38], [7.22, 12.66, 10.1], [14.18, 4.41, 8.99], [10.64, 0.2, 12.79], [1.79, 3.79, 12.17], [3.65, 4.38, 4.7], [9.85, 7.56, 2.7], [8.48, 9.52, 4.31], [13.14, 8.78, 9.25], [7.23, 2.62, 11.01], [12.32, 9.68, 6.57], [3.59, 5.29, 0.88], [7.01, 6.37, 6.32], [10.53, 11.74, 1.32], [4.8, 7.42, 9.81], [2.13, 0.37, 2.63], [1.32, 13.07, 13.04], [0.08, 6.81, 5.6], [3.16, 10.08, 4.36]], "Te": [[4.78, 3.04, 2.18], [10.08, 0.58, 1.77], [4.46, 4.61, 12.69], [4.64, 13.34, 3.84], [13.24, 0.85, 11.63], [11.9, 3.24, 6.57], [12.04, 6.31, 8.5], [3.35, 13.02, 10.95], [2.09, 7.47, 3.73], [1.34, 6.09, 10.5], [3.67, 7.3, 7.21], [4.94, 8.8, 14.32], [12.95, 5.36, 3.76], [12.5, 12.31, 7.79], [10.6, 11.76, 4.14], [7.17, 5.97, 9.25], [1.03, 4.06, 1.16], [8.72, 5.63, 13.45], [9.17, 3.83, 3.57], [7.65, 11.28, 1.57], [13.6, 0.78, 2.46], [2.72, 0.88, 14.37], [1.9, 2.03, 9.93], [11.58, 9.22, 13.09], [7.06, 12.48, 6.13], [13.6, 12.86, 1.09], [12.03, 9.22, 2.1], [9.13, 0.51, 10.3], [5.51, 1.32, 9.16], [6.12, 7.52, 3.56]]}}, "density": {"method": "The volume that VASP's r²SCAN+rVV10 gave after the learned potential's quench.", "known_error": "It was about 4% under the measured density in 32 chalcogenide glasses and films.", "g_per_cm3": 5.5}, "thermal_conductivity": {"method": "Calculated by the harmonic theory of Allen and Feldman, in r²SCAN+rVV10 without spin, by our plane-wave PAW DFT code. That relaxed the cell's atoms again at its volume, to 0.003 eV/Å, and found its force constants by perturbation theory, at 300 eV and Γ. They were interpolated to 4×4×4 wavevectors. The long-ranged forces of the Born charges are left out in this cell, where the filled and empty levels at that k-point, which may be a defect's, lie within 0.5 eV, and the levels there are smeared by 0.05 eV. A mode's diffusivity sums its couplings to the others by the heat flux, and we gave that sum's delta function a Gaussian's standard deviation of 0.34 meV, which is four spacings of the lower half of the modes. The modes have Bose–Einstein statistics, and the structure is frozen at every temperature. Anharmonicity, the long free paths of sound waves, any electrons' heat and a film's interfaces are left out.", "known_error": "It usually reads low, and it failed its check on changes. For about 35 chalcogenide glasses and films at room temperature, it gave a median of about 0.75 of the measured value, and 0.6 to 1.15 for eight in ten. Most bulk selenides read about 0.7, as did Ge₂Sb₂Te₅, the best-measured film, while one laboratory's films and two Te-rich glasses mostly read high. It followed the changes among bulk Ge–Ga–Se glasses, but among like tellurides it did worse than assuming none. Other temperatures are unchecked, and many such glasses soften or crystallise below 600 K.", "at_300_k_w_per_m_k": 0.148, "along_x_y_and_z_at_300_k_w_per_m_k": [0.141, 0.141, 0.163], "by_temperature_w_per_m_k": {"100 K": 0.139, "150 K": 0.145, "200 K": 0.147, "250 K": 0.148, "300 K": 0.148, "400 K": 0.149, "500 K": 0.149, "600 K": 0.149}}, "run_times": ["r²SCAN+rVV10 relaxation, perturbation theory and Allen–Feldman sums in our DFT code (100 atoms): 1,048 s on 16 vCPUs (AMD EPYC)."]}